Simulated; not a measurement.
{"formula": "Tl3Co2PaO6", "space_group": "C2/m", "property": "relaxed structure and formation energy", "method": {"name": "r²SCAN+U (U = 2.3 eV on Co)", "program": "dft", "known_error": "On oxides and halides with a U in our tests, it missed measured formation enthalpies by 0.03 eV per atom and volumes by 1% on average."}, "notes": ["A learned potential took the relaxation's first steps, and DFT finished it. No distortion of lower symmetry was looked for, except any that an order of spins or orbitals brings, so the crystal may be unstable against one.", "The values with spin–orbit coupling rest on a further run, with no atom moved and the spins started along c. All the others leave it out. With Pa to Cm we haven't tested the coupling's effect on the formation energy against measurement, and it can differ much between functionals and between programs.", "The hull is built from a list of measured and predicted phases of these elements, in the same method. Most of those were relaxed by a learned potential and then loosely by DFT, which in a few left the potential's cell as it was.", "The energies of the metals with a U, and of O₂, F₂ and Cl₂, each have a shift that is fitted to measured formation enthalpies.", "A label such as Tl1 counts that element's sites, in the structure's order.", "The formation energy is relative to hcp Tl, Co's fitted energy, tetragonal Pa and O₂'s fitted energy.", "Our list of phases has no other structure of this formula, so none was compared.", "Few compounds of Pa have been made, so a missing competing phase is likelier than usual.", "Protactinium has no stable isotope, so this crystal is radioactive.", "Its gap is called direct or indirect in the zone of the magnetic cell, which is twice as large as the crystal's primitive cell and folds its bands.", "In our tests on oxides, the gap in r²SCAN with a U missed measured ones by 0.5 eV on average, and was about as often too wide as too narrow.", "With spin–orbit coupling a gap in r²SCAN+U is usually too narrow, so it needn't be nearer the real one than the gap without.", "r²SCAN+U can choose the wrong magnetic order, or give one to a crystal that really has none."], "caution": "Some of these results are doubtful; see the notes after them.", "values": {"formation_energy_eV_per_atom": -1.731, "energy_above_hull_meV_per_atom": 124, "band_gap_eV": 0.74, "gap_is_direct": false, "least_direct_gap_eV": 1.08, "density_g_per_cm3": 9.75, "volume_Å3_per_atom": 15.02, "magnetic_order": "antiferromagnetic", "kind_of_order_is_decided_in_this_method": true, "net_moment_μB_per_formula_unit": 0.0, "formation_energy_with_spin_orbit_eV_per_atom": -1.705, "band_gap_with_spin_orbit_eV": 0.61, "dimensions_of_bonding": 3, "is_polar": false, "nearest_neighbours_Å": {"Co–O": 2.18, "Pa–O": 2.19, "Tl–O": 2.82}, "neighbours": {"Tl1": "6 O (2 at 2.85 and 4 at 2.86 Å) and 6 Tl (2 at 3.23 and 4 at 3.29 Å)", "Tl2": "6 O (2 at 2.82, 2 at 2.85 and 2 at 2.89 Å) and 6 Tl (3 at 3.23, 2 at 3.29 and 1 at 3.36 Å)", "Co": "6 O at 2.18 Å [CoO₆ octahedron, angles 83 to 97°]", "Pa": "6 O (2 at 2.19 and 4 at 2.20 Å) [PaO₆ octahedron, angles 83 to 97°]", "O1": "2 Co at 2.18 Å, 1 Pa at 2.19 Å and 3 Tl (1 at 2.85 and 2 at 2.89 Å)", "O2": "2 Co at 2.18 Å, 1 Pa at 2.20 Å and 3 Tl (1 at 2.82, 1 at 2.85 and 1 at 2.86 Å)"}, "shortest_distances_of_other_pairs_Å": {"Co–Co": 3.27, "Co–Pa": 3.27, "Tl–Co": 3.73, "Tl–Pa": 3.76}, "lowest_mixture_of_other_formulas": [{"formula": "Tl5PaO5", "space_group": "Cmc2_1", "share_of_atoms": 0.458, "formation_energy_eV_per_atom": -1.77, "structure_is_by_analogy": true}, {"formula": "CoO", "space_group": "P6_3mc", "share_of_atoms": 0.333, "formation_energy_eV_per_atom": -1.233, "structure_is_from": "the Materials Project"}, {"formula": "TlPaO3", "space_group": "Pm-3m", "share_of_atoms": 0.208, "formation_energy_eV_per_atom": -3.037, "structure_is_from": "the Materials Project"}], "energy_above_that_mixture_meV_per_atom": 124}, "structure": {"cell": {"a": 5.66, "b": 9.811, "c": 6.754, "beta": 106.08}, "sites": [["Tl", "2a", 0, 0, 0], ["Tl", "4g", 0, 0.329, 0], ["Co", "4h", 0, 0.1665, 0.5], ["Pa", "2d", 0, 0.5, 0.5], ["O", "4i", 0.2211, 0, 0.6686], ["O", "8j", 0.2239, 0.3322, 0.6702]], "relaxed_in": "r²SCAN+U (U = 2.3 eV on Co)", "before_relaxation": {"source": "a calculated one from the Alexandria database", "space_group": "C2/m", "cell": {"a": 5.704, "b": 9.885, "c": 6.832, "beta": 106.05}, "sites": [["Tl", "2a", 0, 0, 0], ["Tl", "4g", 0, 0.3296, 0], ["Co", "4h", 0, 0.1665, 0.5], ["Pa", "2d", 0, 0.5, 0.5], ["O", "4i", 0.222, 0, 0.6677], ["O", "8j", 0.2231, 0.3328, 0.6695]]}}, "notes_on_the_results": {"notes": ["Through its 6 O, each Tl shares edges with 6 Tl, 4 Co and 2 Pa, and corners with 4 Co and 2 Pa. Through its 6 O, Co shares edges with 6 Tl, 3 Co and 3 Pa, and corners with 6 Tl. Through its 6 O, Pa shares edges with 6 Tl and 6 Co, and corners with 6 Tl.", "The CoO in the mixture lies 4 meV per atom below its usual form, which is in space group Fm-3m (COD 1533087).", "Occupations of the d shells' natural orbitals, out of 1 for each spin, with U = 2.3 eV on Co: Co, majority 1.00 × 3, 0.99 × 2 and minority 0.99 × 2, 0.12 × 2, 0.03.", "The electrons with a U may settle in several states, and this is the lowest that a search found in this cell.", "Spin–orbit coupling changes the gap by at most a third, and on average narrows the direct gaps by under a third of the least one, so the bands are taken not to be inverted by it."]}, "run_times": {"relaxation_and_ground_state": ["The learned potential PET-OMat, first guess at the structure, which DFT may not use (12 atoms): 9 s on 4 vCPUs (Intel Xeon).", "r²SCAN+U single point, 10 runs: from 16 s (12 atoms, 100 k-points, light settings) to 51 s (12 atoms, 48 k-points, spin-polarised) on 4 vCPUs (Intel Xeon), summing to 5.6 min.", "r²SCAN+U single point, 14 runs (spin-polarised): from 11 s (24 atoms, 50 k-points, light settings) to 1.9 min (24 atoms, 120 k-points) on 16 vCPUs (Intel Xeon), summing to 6.8 min.", "r²SCAN+U search for the lowest filling of the orbitals, 2 runs (spin-polarised, light settings): 19 s (24 atoms, 9 k-points) and 1.8 min (12 atoms, 18 k-points) on 4 vCPUs (Intel Xeon).", "r²SCAN+U relaxation (12 atoms, 100 k-points, spin-polarised, 6 steps): 57 s on 16 vCPUs (Intel Xeon).", "r²SCAN+U single point with band energies, 3 runs (24 atoms, spin-polarised): from 26 s (40 k-points, bands at 9 k-points) to 95 s (120 k-points, bands at 107 k-points) on 16 vCPUs (Intel Xeon), summing to 2.9 min.", "r²SCAN+U+SOC single point with band energies, 2 runs (24 atoms, 40 k-points): 3.0 min (bands at 9 k-points) and 39 min (with a search for the band edges over many further k-points) on 16 vCPUs (Intel Xeon).", "Together these used 15 vCPU-hours."]}}